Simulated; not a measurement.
{"formula": "AgZn", "space_group": "I4_1/amd", "property": "relaxed structure and formation energy", "method": {"name": "r²SCAN", "program": "dft", "known_error": "On alloys and other crystals with few anions or none in our tests, it missed measured formation enthalpies by 0.05 eV per atom and volumes by 1.5% on average. Its competing phases and elements may have used any of our builds. Put on one zero, their energies agreed within 0.13 meV per atom in nine of ten, but about one magnetic run in fifty ended in another state."}, "notes": ["A learned potential took the relaxation's first steps, and DFT finished it. No distortion of lower symmetry was looked for, except any that an order of spins or orbitals brings, so the crystal may be unstable against one.", "The hull is built from a list of measured and predicted phases of these elements, in the same method. Most of those were relaxed by a learned potential and then loosely by DFT, which in a few left the potential's cell as it was.", "In our tests the cohesive energies of 22 transition metals missed by 0.4 eV per atom on average, and a compound carries its elements' errors in proportion.", "The states at the Fermi level are averaged over about 0.1 eV.", "The formation energy is relative to fcc Ag and hcp Zn."], "caution": "Some of these results are doubtful; see the notes after them.", "values": {"formation_energy_eV_per_atom": -0.032, "energy_above_hull_meV_per_atom": 17, "cohesive_energy_eV_per_atom": 2.2, "band_gap_eV": 0.0, "states_at_fermi_level_per_eV_per_atom": 0.21, "unenhanced_sommerfeld_coefficient_mJ_per_K2_per_mol_of_atoms": 0.49, "density_g_per_cm3": 9.22, "volume_Å3_per_atom": 15.6, "magnetic_order": "none", "dimensions_of_bonding": 3, "is_polar": false, "nearest_neighbours_Å": {"Ag–Zn": 2.72}, "neighbours": {"Ag": "8 Zn (4 at 2.72 and 4 at 2.86 Å) and 4 Ag at 2.86 Å [cuboctahedron]", "Zn": "8 Ag (4 at 2.72 and 4 at 2.86 Å) and 4 Zn at 2.86 Å [cuboctahedron]"}, "lowest_mixture_of_other_formulas": [{"formula": "Ag6Zn7", "space_group": "R-3m", "share_of_atoms": 0.812, "formation_energy_eV_per_atom": -0.052, "structure_is_from": "Alexandria"}, {"formula": "Ag2Zn", "space_group": "P-62m", "share_of_atoms": 0.188, "formation_energy_eV_per_atom": -0.038, "structure_is_from": "Alexandria"}], "energy_above_that_mixture_meV_per_atom": 17}, "measured": ["Measured on ZnAg (phase not stated): band gap 0 eV (metallic, no gap).", "Measured on AgZn (Pm-3m): formation enthalpy -13 kJ/mol.", "Measured on AgZn (phase not stated): formation enthalpy -14.2 kJ/mol, or -0.0737 eV/atom (298 K).", "Measured on AgZn (phase not stated): formation enthalpy -14.2 kJ/mol (298 K).", "Measured on ZnAg (Pm-3m): volume 15.72 Å³/atom (diffraction)."], "structure": {"origin_choice": 2, "cell": {"a": 3.843, "c": 8.448}, "sites": [["Ag", "4a", 0, 0.75, 0.125], ["Zn", "4b", 0, 0.25, 0.375]], "relaxed_in": "r²SCAN", "before_relaxation": {"source": "a calculated one from the Alexandria database", "space_group": "I4_1/amd", "origin_choice": 2, "cell": {"a": 3.916, "c": 8.481}, "sites": [["Ag", "4a", 0, 0.75, 0.125], ["Zn", "4b", 0, 0.25, 0.375]]}}, "notes_on_the_results": {"notes": ["Another structure of this formula, one from the Materials Project in space group Pm, lies 8 meV per atom below the crystal. That structure has a formation energy of −0.039 eV per atom and 15.6 Å³ per atom, and is listed with 18 atoms in its primitive cell. On its own mesh of k-points, that structure's gap is zero in r²SCAN.", "Another structure of this formula, a measured one (COD 9008800) in space group Pm-3m, is level with the crystal, and has nearly the same volume.", "No lower state came from starting with parallel spins."]}, "run_times": {"relaxation_and_ground_state": ["The learned potential PET-MAD, first guess at the structure, which DFT may not use (4 atoms): 13 s on 4 vCPUs (Intel Xeon).", "r²SCAN single point, 4 runs (4 atoms): from 5 s (512 k-points, light settings) to 7 s (147 k-points, spin-polarised) on 4 vCPUs, summing to 24 s.", "r²SCAN relaxation (4 atoms, 600 k-points, 8 steps): 12 s on 4 vCPUs (Intel Xeon).", "r²SCAN relaxation (4 atoms, 3,456 k-points, 6 steps): 7 s on 16 vCPUs (AMD EPYC).", "r²SCAN single point with band energies (4 atoms, 800 k-points, bands at 301 k-points): 13 s on 4 vCPUs (Intel Xeon).", "Together these used 6.0 vCPU-minutes."]}}